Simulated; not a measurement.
{"formula": "Tl2TmNpSe4", "space_group": "P2/m", "property": "band gap", "method": {"name": "HSE06, without phonons or spin–orbit coupling", "program": "Our DFT code (and our DFT code for the ground state's spin–orbit coupling)", "known_error": "We have no test on such magnets, and in our tests on four magnetic dioxides of actinides HSE06 missed the measured gap by 0.3 eV on average."}, "notes": ["Whether the gap is direct is judged in the zone of the magnetic cell, which is twice as large as the crystal's primitive cell and folds its bands.", "Spin–orbit coupling, which is left out, may narrow this gap.", "In our tests on 202 insulators with thallium, it took 0.15 eV off the gap in the median, and up to 1.0.", "Real 4f levels can lie within the gap, and absorb light below it.", "The remaining notes are on the crystal's structure and ground state.", "Tm is calculated as trivalent, with its 4f electrons held in the core, so their moment and levels are left out. Its PAW file is pslibrary's, regenerated with an added f projector that was set by agreement with VASP.", "Tm's empty 4f level may really lie below the conduction band, and narrow the gap.", "A partly filled 5f shell has several states in r²SCAN, and a calculation can end in one that is up to 0.1 eV per atom above the lowest, with another gap and another ranking of the magnetic orders.", "The ground state's moments on neptunium are the spins alone, without the orbital moments that spin–orbit coupling brings. The real moments on neptunium, and their order, may be quite different, or they may vanish.", "r²SCAN puts the filled 5f levels of neptunium too high and the empty ones too low, so the real gap may be much wider than r²SCAN's.", "r²SCAN+rVV10 can choose the wrong magnetic order, or give one to a crystal that really has none."], "values": {"band_gap_eV": 1.77, "gap_type": "direct", "least_direct_gap_eV": 1.77, "band_gap_with_spin_orbit_eV": null}, "structure": {"cell": {"a": 7.238, "b": 4.165, "c": 8.027, "beta": 107.38}, "sites": [["Tl", "1a", 0, 0, 0], ["Tl", "1e", 0.5, 0.5, 0], ["Tm", "1f", 0, 0.5, 0.5], ["Np", "1g", 0.5, 0, 0.5], ["Se", "2m", 0.2254, 0, 0.7041], ["Se", "2n", 0.2539, 0.5, 0.2918]], "relaxed_in": "r²SCAN+rVV10", "starting_structure": "a calculated one from the Alexandria database"}, "ground_state": {"method": "r²SCAN+rVV10", "program": "Our DFT code, and our DFT code for spin–orbit coupling", "energy_above_hull_meV_per_atom": 7, "band_gap_eV": 1.02, "band_gap_with_spin_orbit_eV": 0.83, "magnetic_order_without_4f_moments": "antiferromagnetic"}, "notes_on_the_results": {"notes": ["HSE06 with spin–orbit coupling isn't set up here for magnets. The change that the coupling makes in r²SCAN+rVV10 would leave a gap of 1.54 eV, but what it does to this partly filled shell there needn't hold in HSE06.", "The remaining notes are on the crystal's structure and ground state.", "The earlier builds can't add it with PAW files that hold 4f electrons in the core. The runs started from the ground state's moments, but not from its filling of the f orbitals, and may have ended in another. The two runs' gaps are 0.83 eV with the coupling and 1.06 eV without it. The gap with the coupling is given as it stands, so its difference from the ground state's own gap includes the change of PAW data. The run with the coupling was started afresh, and also from the state without it. They ended up to 2.3 meV per atom apart, and the lowest is given, though there may be lower states. The spins' common axis was held where it started, and another may be lower in energy."]}, "run_times": {"this_property": ["Our DFT code, HSE06 single point with band energies, 2 runs (16 atoms, 18 k-points, bands at 7 k-points, spin-polarised): 19 to 24 min each on 16 vCPUs (Intel Xeon).", "Our DFT code, PBEsol+U single point, 2 runs (16 atoms, 6 k-points, spin-polarised): 7 to 91 s each on 4 vCPUs (AMD EPYC).", "Our DFT code, PBEsol+U search for the lowest filling of the orbitals (16 atoms, 6 k-points, spin-polarised, light settings): 78 s on 4 vCPUs (AMD EPYC).", "Together these used 12 vCPU-hours."]}}